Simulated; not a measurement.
{"formula": "Ca3Mn2O8", "space_group": "R-3m", "property": "band gap", "method": {"name": "HSE06, without phonons or spin–orbit coupling", "program": "dft", "known_error": "In our tests on 44 magnetic insulators of 3d metals, HSE06 missed the measured gap, mostly an edge of absorption, by 0.7 eV on average, and was usually too wide."}, "notes": ["Whether the gap is direct is judged in the zone of the magnetic cell, which is twice as large as the crystal's primitive cell and folds its bands.", "Excitations within a partly filled d shell can absorb light far below this gap.", "The remaining notes are on the crystal's structure and ground state.", "r²SCAN+U can choose the wrong magnetic order, or give one to a crystal that really has none."], "values": {"band_gap_eV": 3.51, "gap_type": "indirect, but nearly direct", "least_direct_gap_eV": 3.53, "sizes_of_the_largest_moments_within_atomic_spheres_μB": {"Mn": 1.53}}, "structure": {"cell": {"a": 5.417, "c": 18.998}, "sites": [["Ca", "3a", 0, 0, 0], ["Ca", "6c", 0, 0, 0.2001], ["Mn", "6c", 0, 0, 0.4047], ["O", "6c", 0, 0, 0.3173], ["O", "18h", 0.1635, 0.8365, 0.1011]], "relaxed_in": "r²SCAN+U (U = 1.7 eV on Mn)", "starting_structure": "a guess, made by putting other elements into another crystal's structure, and relaxing or resizing it with learned potentials"}, "ground_state": {"method": "r²SCAN+U", "program": "dft", "energy_above_hull_meV_per_atom": 102, "band_gap_eV": 2.13, "magnetic_order": "antiferromagnetic"}, "run_times": {"this_property": ["HSE06 single point with band energies (26 atoms, 30 k-points, bands at 8 k-points, spin-polarised): 86 s on 16 vCPUs (AMD EPYC)."]}}